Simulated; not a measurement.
{"formula": "V5Fe6Sn", "space_group": "Immm", "property": "Mössbauer parameters", "of": {"nucleus": "119Sn"}, "method": {"name": "r²SCAN", "program": "dft", "known_error": "In our tests its isomer shifts missed 27 measured ones by 0.12 mm/s on average, and its splittings were typically a quarter off, and too large for tin(II)."}, "notes": ["The parameters are for atoms at rest. Velocities are for the γ ray of 23.87 keV. The splitting has the sign of eQVzz, for the excited level's tabulated quadrupole moment Q of −132 mb (Stone, IAEA, INDC(NDS)-0833, 2021).", "The hyperfine field rests on the calculated magnetic order, leaves out its orbital and dipolar parts, and isn't given as a value. At Sb in Pd₂MnSb it was 15% too large (Phys. Rev. C 13, OSTI 7362589).", "The isomer shift is against CaSnO₃ or SnO₂, from the density at the nucleus by a straight line that is fitted to the measured shifts of 27 sites. How well it ranks similar crystals hasn't been tested.", "Spin–orbit coupling is left out, which can move the gradients at and beside Sn. In our tests it moved some heavy elements' by next to nothing, and Bi's in Bi₂Se₃ by over half.", "The gradients are those of the magnetic state, whose order, uneven filling of the orbitals or slight distortion can give a site a gradient or an asymmetry that the structure's symmetry forbids.", "The remaining notes are on the crystal's structure and ground state.", "r²SCAN puts the magnetic metals Cr, Fe and Co too low in energy beside many of their compounds, so one that has been made can seem unstable, most of all where that element is among its competing phases.", "r²SCAN can give a metal moments that are too large, or that the real one lacks, and can choose the wrong order."], "values": {"sites": {"Sn": {"isomer_shift_mm_per_s": 1.27, "quadrupole_splitting_mm_per_s": 0.19, "Vzz_1e21_V_per_m2": -2.27, "asymmetry": 0.0, "Vzz_axis": "along a", "contact_hyperfine_field_T": null}}}, "structure": {"cell": {"a": 4.206, "b": 5.986, "c": 12.569}, "sites": [["V", "2a", 0, 0, 0], ["V", "4i", 0, 0, 0.334], ["V", "4j", 0.5, 0, 0.1679], ["Fe", "4h", 0, 0.2752, 0.5], ["Fe", "8l", 0, 0.2371, 0.1748], ["Sn", "2d", 0.5, 0, 0.5]], "relaxed_in": "r²SCAN", "starting_structure": "a calculated one from the Alexandria database"}, "ground_state": {"method": "r²SCAN", "program": "dft", "energy_above_hull_meV_per_atom": 118, "magnetic_order": "ferrimagnetic"}, "notes_on_the_results": {"notes": ["At Sn the calculation gives a contact hyperfine field of +21.2 T, counted as positive along the crystal's net spin moment.", "By Löwdin's projections, Sn's valence shell holds 1.41 s and 3.53 p electrons, of which the p orbital along the axis of Vzz holds 1.20 electrons, and the two across it 1.16 each on average. These counts move charge from anions to cations, so they compare only between sites with like neighbours, and to about 0.03 electron. In our tests an imbalance of under 0.2 electron followed the gradient poorly. In a few test crystals an s electron was worth about +3.6 mm/s of shift, and a p electron −0.4."]}, "run_times": {"this_property": ["r²SCAN single point with electric field gradients, 2 runs (12 atoms, spin-polarised): 41 s (540 k-points) and 61 s (1,125 k-points) on 16 vCPUs.", "r²SCAN single point (12 atoms, 540 k-points, spin-polarised): 38 s on 16 vCPUs (AMD EPYC).", "Together these used 37 vCPU-minutes."]}}